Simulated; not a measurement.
{"formula": "PbAl2O4", "space_group": "Ama2", "property": "orbital make-up of the electronic states", "method": {"name": "r²SCAN, with Löwdin's projections of the states", "program": "our DFT code", "known_error": "In our tests on 61 crystals, our DFT code and VASP agreed within 0.05 eV on a centre and 1 point on a share nine times in ten, but another choice of orbitals often changes a share by 10 to 60% of itself, and typically moves a centre by 0.1 eV, or by 0.3 for an early metal's d and 0.7 for a metal's p."}, "notes": ["Our DFT code projects the states on free atoms' orbitals, made orthogonal by Löwdin's method, and our own script averages over energy, so counts and shares are approximate.", "A shell's centre is the mean energy of the middle 80% of its filled states, over all its element's atoms, and its marks are the means around their 10% and 90% points. Its count includes its share of the bonds, so a formally empty shell has one too.", "What a shell has below the lowest energy that is counted, as in the 2s bands of N, O and F, is left out, so its count can be short.", "Energies are from the valence-band top, and states are counted down to −12 eV, or −17 for Pb 6s. A shell may have gaps between its marks, so its centre is a mean and needn't be a level. Weight in a distant band can pull a mark far out, and the centre too.", "The shares of the highest filled and the lowest empty state are means over any states that are degenerate with them. Those within 0.3 eV can differ, since a flatter band nearby can outweigh that state.", "The rest of the states lies in shells that aren't named, such as most elements' outer s, or in no orbital, as between the atoms.", "These states are calculated without spin–orbit coupling, which would split Pb 6p.", "The remaining notes are on the crystal's structure and ground state.", "The gap in r²SCAN is typically 20 to 30% too narrow, by our tests.", "With spin–orbit coupling a gap in r²SCAN is usually too narrow, so it needn't be nearer the real one than the gap without."], "structure": {"cell": {"a": 8.467, "b": 9.252, "c": 5.084}, "sites": [["Pb", "4b", 0.25, 0.0299, 0], ["Al", "8c", 0.0542, 0.1718, 0.4687], ["O", "4a", 0, 0, 0.3588], ["O", "4b", 0.25, 0.1856, 0.3501], ["O", "8c", 0.0555, 0.1911, 0.8126]], "relaxed_in": "r²SCAN", "starting_structure": "a measured one from the Crystallography Open Database"}, "values": {"filled_shells": {"Pb 6s": {"electrons_per_atom": 1.8, "centre_eV": -4.9, "lower_mark_eV": -6.6, "upper_mark_eV": -0.3}, "Pb 6p": {"electrons_per_atom": 0.9, "centre_eV": -2.25, "lower_mark_eV": -3.9, "upper_mark_eV": -0.5}, "Al 3p": {"electrons_per_atom": 0.7, "centre_eV": -3.31, "lower_mark_eV": -5.8, "upper_mark_eV": -1.5}, "O 2p": {"electrons_per_atom": 5.2, "centre_eV": -2.18, "lower_mark_eV": -4.8, "upper_mark_eV": -0.5}}, "shares_within_0.3_eV_of_the_valence_band_top_percent": {"O 2p": 80, "Pb 6s": 13, "Pb 6p": 4, "Al 3p": 1, "the rest": 2}, "shares_within_0.3_eV_of_the_conduction_band_bottom_percent": {"Pb 6p": 64, "O 2p": 13, "Al 3p": 7, "Pb 6s": 1, "the rest": 15}, "shares_of_the_highest_filled_state_percent": {"O 2p": 78, "Pb 6s": 15, "Pb 6p": 4, "the rest": 2}, "shares_of_the_lowest_empty_state_percent": {"Pb 6p": 64, "O 2p": 13, "Al 3p": 6, "the rest": 16}}, "ground_state": {"method": "r²SCAN", "program": "our DFT code", "energy_above_hull_meV_per_atom": 6, "magnetic_order": "none"}, "run_times": {"this_property": ["Our DFT code, r²SCAN single point with density of states (14 atoms, 108 k-points, 1,183-point k-mesh for the density of states): 23 s on 16 vCPUs (AMD EPYC)."]}}